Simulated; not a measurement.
{"formula": "Ti2CuSi2", "space_group": "C2/m", "property": "electric field gradients and quadrupole couplings", "method": {"name": "r²SCAN", "program": "dft", "known_error": "In our tests on 74 crystals, 83 quadrupole couplings of various elements lay typically 10% from the measured ones, and within 25% four times in five, though small ones can be far off."}, "notes": ["The gradients are for atoms at rest. Vzz is the tensor's principal value of largest size. A coupling is the size of eQVzz/h, for the isotope's tabulated quadrupole moment Q (Stone, IAEA, INDC(NDS)-0833, 2021). A site's number counts its element's sites in the structure's order."], "caution": "Some of these results are doubtful; see the notes after them.", "structure": {"cell": {"a": 9.541, "b": 3.693, "c": 9.046, "beta": 117.41}, "sites": [["Ti", "4i", 0.0102, 0, 0.1772], ["Ti", "4i", 0.1909, 0, 0.6033], ["Cu", "4i", 0.2907, 0, 0.1543], ["Si", "4i", 0.3612, 0, 0.9317], ["Si", "4i", 0.4678, 0, 0.6108]], "relaxed_in": "r²SCAN", "starting_structure": "a calculated one from the Alexandria database"}, "values": {"sites": {"Ti1": {"Vzz_1e21_V_per_m2": -2.3, "asymmetry": 0.11, "isotope": "49Ti", "quadrupole_coupling_size_MHz": 13.8, "highest_NQR_line_MHz": 2.95}, "Ti2": {"Vzz_1e21_V_per_m2": -1.34, "asymmetry": 0.88, "isotope": "49Ti", "quadrupole_coupling_size_MHz": 8.0, "highest_NQR_line_MHz": 1.57}, "Cu": {"Vzz_1e21_V_per_m2": -2.22, "asymmetry": 0.79, "Vzz_axis": "at 64° to its shortest bond (to Si)", "isotope": "63Cu", "quadrupole_coupling_size_MHz": 11.8, "highest_NQR_line_MHz": 6.49}, "Si1": {"Vzz_1e21_V_per_m2": 2.64, "asymmetry": 0.35}, "Si2": {"Vzz_1e21_V_per_m2": 1.58, "asymmetry": 0.22}}}, "ground_state": {"method": "r²SCAN", "program": "dft", "energy_above_hull_meV_per_atom": 33, "magnetic_order": "none"}, "notes_on_the_results": {"notes": ["By Löwdin's projections, Cu's d orbitals hold 9.65 electrons, and dxy + dx²−y² − (dxz + dyz)/2 − dz² is 0.00, with z along the axis of Vzz. These counts move charge from anions to cations, so they compare only between sites with like neighbours, and to about 0.03 electron. A positive imbalance makes Vzz more positive, but uneven p orbitals, which aren't counted, often outweigh it.", "At Ti1, Ti2, Si1 and Si2, a coarser mesh of k-points may change the gradient by up to a quarter, or by 0.04 × 10²¹ V/m² where it is small.", "Where the asymmetry is near 1, Vzz's sign and axis say little."]}, "run_times": {"this_property": ["r²SCAN single point with electric field gradients, 2 runs (10 atoms): 19 s (1,512 k-points) and 37 s (3,024 k-points) on 16 vCPUs (AMD EPYC).", "r²SCAN single point (10 atoms, 675 k-points): 13 s on 16 vCPUs (AMD EPYC).", "Together these used 18 vCPU-minutes."]}}